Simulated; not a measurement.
{"formula": "Ca3MgS4", "space_group": "P4/mmm", "property": "relaxed structure and formation energy", "method": {"name": "r²SCAN", "program": "dft", "known_error": "On compounds other than oxides and halides in our tests, it missed measured formation enthalpies by 0.06 eV per atom and volumes by 1.6% on average. Its competing phases and elements may have used any of our builds. Put on one zero, their energies agreed within 0.13 meV per atom in nine of ten, but about one magnetic run in fifty ended in another state."}, "notes": ["A learned potential took the relaxation's first steps, and DFT finished it. No distortion of lower symmetry was looked for, except any that an order of spins or orbitals brings, so the crystal may be unstable against one.", "The hull is built from a list of measured and predicted phases of these elements, in the same method. Most of those were relaxed by a learned potential and then loosely by DFT, which in a few left the potential's cell as it was.", "A label such as Ca1 counts that element's sites, in the structure's order.", "The formation energy is relative to fcc Ca, hcp Mg and orthorhombic S₈.", "Our list of phases has no other structure of this formula, so none was compared.", "The gap in r²SCAN is typically 20 to 30% too narrow, by our tests."], "values": {"formation_energy_eV_per_atom": -2.222, "energy_above_hull_meV_per_atom": 42, "cohesive_energy_eV_per_atom": 4.69, "band_gap_eV": 2.8, "gap_is_direct": true, "least_direct_gap_eV": 2.8, "density_g_per_cm3": 2.59, "volume_Å3_per_atom": 21.86, "magnetic_order": "none", "dimensions_of_bonding": 3, "is_polar": false, "nearest_neighbours_Å": {"Mg–S": 2.66, "Ca–S": 2.72}, "neighbours": {"Ca1": "6 S (4 at 2.80 and 2 at 2.90 Å) [CaS₆ octahedron]", "Ca2": "6 S (1 at 2.72, 4 at 2.80 and 1 at 2.85 Å) [CaS₆ octahedron]", "Mg": "6 S (2 at 2.66 and 4 at 2.80 Å) [MgS₆ octahedron]", "S1": "6 Ca (4 at 2.80 and 2 at 2.85 Å)", "S2": "2 Ca at 2.72 Å and 4 Mg at 2.80 Å", "S3": "1 Mg at 2.66 Å and 5 Ca (4 at 2.80 and 1 at 2.90 Å)"}, "shortest_distances_of_other_pairs_Å": {"Ca–Mg": 3.9, "Ca–Ca": 3.96, "Mg–Mg": 3.96}, "lowest_mixture_of_other_formulas": [{"formula": "CaS", "space_group": "Fm-3m", "share_of_atoms": 0.75, "formation_energy_eV_per_atom": -2.461, "structure_is_from": "the Materials Project"}, {"formula": "MgS", "space_group": "Fm-3m", "share_of_atoms": 0.25, "formation_energy_eV_per_atom": -1.677, "structure_is_from": "the Materials Project"}], "energy_above_that_mixture_meV_per_atom": 42}, "structure": {"cell": {"a": 3.965, "c": 11.123}, "sites": [["Ca", "1a", 0, 0, 0], ["Ca", "2h", 0.5, 0.5, 0.2559], ["Mg", "1b", 0, 0, 0.5], ["S", "1c", 0.5, 0.5, 0], ["S", "1d", 0.5, 0.5, 0.5], ["S", "2g", 0, 0, 0.2608]], "relaxed_in": "r²SCAN", "before_relaxation": {"source": "a calculated one from the Alexandria database", "space_group": "P4/mmm", "cell": {"a": 3.98, "c": 11.167}, "sites": [["Ca", "1a", 0, 0, 0], ["Ca", "2h", 0.5, 0.5, 0.256], ["Mg", "1b", 0, 0, 0.5], ["S", "1c", 0.5, 0.5, 0], ["S", "1d", 0.5, 0.5, 0.5], ["S", "2g", 0, 0, 0.2608]]}}, "notes_on_the_results": {"notes": ["Through its 6 S, Ca1 shares edges with 12 Ca, and corners with 4 Ca (Ca–S–Ca 180°) and 2 Mg. Through its 6 S, Ca2 shares edges with 8 Ca and 4 Mg, and corners with 6 Ca (Ca–S–Ca 178 to 180°). Through its 6 S, Mg shares edges with 8 Ca and 4 Mg, and corners with 2 Ca and 4 Mg (Mg–S–Mg 180°).", "No moments survive from a start with parallel spins.", "The band gap is direct, at Γ."]}, "run_times": {"relaxation_and_ground_state": ["The learned potential PET-MAD, first guess at the structure, which DFT may not use (8 atoms): 10 s on 4 vCPUs (Intel Xeon).", "r²SCAN single point, 2 runs (8 atoms): 8 s (50 k-points, spin-polarised) and 10 s (256 k-points) on 4 vCPUs (AMD EPYC).", "r²SCAN relaxation (8 atoms, 50 k-points, 5 steps): 8 s on 4 vCPUs (AMD EPYC).", "r²SCAN single point with band energies, 2 runs (8 atoms, 50 k-points): 5 s (bands at 7 k-points) and 8 s (bands at 44 k-points) on 4 vCPUs (AMD EPYC).", "Together these used 3.3 vCPU-minutes."]}}